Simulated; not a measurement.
{"formula": "BaZn3Sn3", "space_group": "R-3m", "property": "relaxed structure and formation energy", "method": {"name": "r²SCAN", "program": "dft", "known_error": "On alloys and other crystals with few anions or none in our tests, it missed measured formation enthalpies by 0.05 eV per atom and volumes by 1.5% on average. Its competing phases and elements may have used any of our builds. Put on one zero, their energies agreed within 0.13 meV per atom in nine of ten, but about one magnetic run in fifty ended in another state."}, "notes": ["The values with spin–orbit coupling rest on a further run, with no atom moved. All the others leave it out.", "The hull is built from a list of measured and predicted phases of these elements, in the same method. Most of those were relaxed by a learned potential and then loosely by DFT, which in a few left the potential's cell as it was.", "The states at the Fermi level are averaged over about 0.1 eV.", "The formation energy is relative to bcc Ba, hcp Zn and grey Sn.", "Our list of phases has no other structure of this formula, so none was compared.", "r²SCAN puts grey tin, the reference for Sn, about 0.1 eV per atom too far below white tin, the metal (against the real difference in Mehl et al., arXiv:2010.07168). So a metal's formation energy can be about 0.1 eV too high for each Sn atom, as our fit to measured intermetallics also finds, with a wide scatter. That changes its energy above the hull only where elemental Sn is a competing phase."], "structure": {"cell": {"a": 6.792, "c": 27.568}, "sites": [["Ba", "6c", 0, 0, 0.1997], ["Zn", "18h", 0.1258, 0.8742, 0.6837], ["Sn", "18h", 0.1552, 0.8448, 0.0821]], "relaxed_in": "r²SCAN", "before_relaxation": {"source": "a calculated one from the Alexandria database", "space_group": "R-3", "cell": {"a": 6.787, "c": 27.619}, "sites": [["Ba", "6c", 0, 0, 0.199], ["Zn", "18f", 0.0766, 0.5301, 0.352], ["Sn", "18f", 0.0078, 0.501, 0.2496]]}}, "values": {"formation_energy_eV_per_atom": -0.217, "energy_above_hull_meV_per_atom": 125, "cohesive_energy_eV_per_atom": 2.54, "band_gap_eV": 0.0, "states_at_fermi_level_per_eV_per_atom": 0.37, "unenhanced_sommerfeld_coefficient_mJ_per_K2_per_mol_of_atoms": 0.87, "density_g_per_cm3": 6.24, "volume_Å3_per_atom": 26.22, "magnetic_order": "none", "formation_energy_with_spin_orbit_eV_per_atom": -0.219, "band_gap_with_spin_orbit_eV": 0.0, "states_at_fermi_level_with_spin_orbit_per_eV_per_atom": 0.36, "dimensions_of_bonding": 3, "is_polar": false, "nearest_neighbours_Å": {"Zn–Zn": 2.56, "Zn–Sn": 2.8, "Ba–Zn": 3.54}, "neighbours": {"Ba": "3 Zn at 3.54 Å, 9 Sn (6 at 3.68 and 3 at 3.72 Å) and 3 Ba at 4.32 Å", "Zn": "4 Zn (2 at 2.56 and 2 at 2.61 Å), 3 Sn (1 at 2.80 and 2 at 2.84 Å) and 1 Ba at 3.54 Å", "Sn": "3 Zn (1 at 2.80 and 2 at 2.84 Å), 4 Sn (2 at 3.16 and 2 at 3.63 Å) and 3 Ba (2 at 3.68 and 1 at 3.72 Å)"}, "lowest_mixture_of_other_formulas": [{"formula": "BaZn2Sn2", "space_group": "P4/nmm", "share_of_atoms": 0.649, "formation_energy_eV_per_atom": -0.467, "structure_is_from": "the Materials Project"}, {"formula": "BaZn13", "space_group": "Fm-3c", "share_of_atoms": 0.182, "formation_energy_eV_per_atom": -0.216, "structure_is_from": "the Materials Project"}, {"formula": "Sn", "share_of_atoms": 0.169}], "energy_above_that_mixture_meV_per_atom": 125}, "notes_on_the_results": {"notes": ["DFT reaches this structure both by itself and after a learned potential has taken the relaxation's first steps. No distortion of lower symmetry was looked for, except any that an order of spins or orbitals brings, so the crystal may be unstable against one.", "The crystal's relaxation began in space group R-3 with 14 atoms in the primitive cell, and ended within 0.03 Å of the higher symmetry of space group R-3m.", "No lower state came from starting with parallel spins."]}, "run_times": {"relaxation_and_ground_state": ["The learned potential PET-MAD, first guess at the structure, which DFT may not use (14 atoms): 22 s on 4 vCPUs (Intel Xeon).", "r²SCAN single point, 3 runs (14 atoms): from 14 s (81 k-points, light settings) to 21 s (32 k-points, spin-polarised) on 4 vCPUs (Intel Xeon), summing to 55 s.", "r²SCAN single point, 2 runs (14 atoms, 81 k-points, spin-polarised, light settings): 9 s each on 16 vCPUs (Intel Xeon).", "r²SCAN relaxation, 4 runs (14 atoms): from 9 s (49 k-points, 4 steps) to 25 s (108 k-points, 8 steps) on 16 vCPUs (Intel Xeon), summing to 60 s.", "r²SCAN single point with band energies (14 atoms, 196 k-points, bands at 138 k-points): 32 s on 16 vCPUs (Intel Xeon).", "r²SCAN single point with density of states (14 atoms, 81 k-points, 648-point k-mesh for the density of states): 21 s on 16 vCPUs (Intel Xeon).", "r²SCAN+SOC single point with density of states (14 atoms, 81 k-points, 648-point k-mesh for the density of states): 6.0 min on 16 vCPUs (Intel Xeon).", "Together these used 2.3 vCPU-hours."]}}